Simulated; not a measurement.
{"title": "an adsorbed RuO₂ taking F from the terrace, and leaving as RuO₂F, on Ru(0001) with 1 F on the cell's terrace", "sort": "a metal adatom's uptake of a ligand, and its desorption", "process": "chemical etching, by neutral molecules or atoms in a vacuum, with no ions, light or solvent", "equation": "*RuO₂ + *F → RuO₂F(g)", "notation": "A star marks an atom or group that is bound to the metal, and (g) one molecule in the gas. The adatom is written with every ligand that touches it, whether or not that also touches the terrace.", "surface": "Ru(0001), with one Ru adatom as *RuO₂, and 1 further F on the terrace in each cell (1.0 per nm²). A learned potential relaxed 240 arrangements, and DFT 3 of the lowest that have just those ligands on the adatom, a further F near it and a whole terrace. The lowest that kept those ligands and the terrace in DFT began the search for paths. But the energies count from a form that r²SCAN+rVV10 puts about 0.08 eV lower. It came from a later check, which compared the minima that DFT had already met with any new ones that a learned potential proposed and DFT relaxed, with the further F at any distance. Another may be lower still.", "series": [{"series": "A metal's adatom takes a ligand from the terrace and desorbs (the element that it takes: F; the atoms of that element that it already has: 0; its other ligands, which are O atoms: 2; the atoms of that element on the cell's terrace: 1)", "what_changes": "the metal and its face", "here": "Ru on Ru(0001)"}, {"series": "A metal's adatom takes a ligand from the terrace and desorbs (the metal and its face: Ru on Ru(0001); the atoms of that element that it already has: 0; its other ligands, which are O atoms: 2; the atoms of that element on the cell's terrace: 1)", "what_changes": "the element that it takes", "here": "F"}, {"series": "A metal's adatom takes a ligand from the terrace and desorbs (the metal and its face: Ru on Ru(0001); the element that it takes: F; its other ligands, which are O atoms: 2; the atoms of that element on the cell's terrace: 1)", "what_changes": "the atoms of that element that it already has", "here": 0}, {"series": "A metal's adatom takes a ligand from the terrace and desorbs (the metal and its face: Ru on Ru(0001); the element that it takes: F; the atoms of that element that it already has: 0; the atoms of that element on the cell's terrace: 1)", "what_changes": "its other ligands, which are O atoms", "here": 2}, {"series": "A metal's adatom takes a ligand from the terrace and desorbs (the metal and its face: Ru on Ru(0001); the element that it takes: F; the atoms of that element that it already has: 0; its other ligands, which are O atoms: 2)", "what_changes": "the atoms of that element on the cell's terrace", "here": 1}], "method": {"slab": "The slab was cut from the bulk crystal, with 4 atomic layers. The lowest 2 are held at the bulk's places. For this record DFT relaxed all but the 32 held atoms of the slab's 68 (Ru₆₅O₂F), in a periodic cell of 10.79 by 10.79 Å at 120° (1.01 nm²) that is 22.5 Å high.", "dft": "Plane-wave PAW DFT, with a cutoff of 570 eV (around which the plane waves fade out), a 3×3 mesh of k-points shifted from Γ by 0.5 and 0.5 of a step, Gaussian smearing of 0.2 eV and a dipole correction. Each gas is one molecule in a box, at the same cutoff. Structures were converged on r²SCAN+rVV10's own forces, to 0.03 eV/Å unless a doubt says otherwise, by our optimiser, in which a learned potential only chooses the next point. Each energy is then a single point with a search for lower electronic states, magnetic ones included. The values in rev-vdW-DF2 and RPBE are such single points on r²SCAN+rVV10's structures, and not those methods' own minima or saddles. RPBE has no dispersion term, so can put a state that dispersion binds, as it does a large adsorbed molecule, far too high.", "search": "Paths were searched with the potential PET-MAD (PET-MAD-S 1.6, learned from r²SCAN without spin), with D3(BJ) added. From 2 choices of reacting atoms it relaxed 98 poses with the bonds half made, tried to climb from 13 of them to saddles, and drove the bonds from 10 other starts, and found 6 paths, repeats included. The choices were of these sorts: with F pulled along the terrace; with F pulled off the terrace. 4 of the lowest paths were then tried in DFT. The record gives the lowest, preferring those without side reactions. Each saddle has a negative curvature in DFT, and was followed down on both sides. A lower path, or another reaction altogether, may exist. Beside those counts, a second search from 36 new starts, with another learned potential, offered DFT no further path. A further search with the first potential set a terrace's F down all around the group, and pulled it in from 6 places where it came to rest. That gave no path, or none that looked clearly better, for DFT to follow. The path leaves out a move of over 1 Å on the terrace. So a learned potential tried 369 hops, turns and uptakes, in search of a whole route, with any minima that the terrace's symmetry or an exchange of like atoms relates taken as one. DFT sized 3 routes, by a few steps of relaxation at new minima, and across the proposed modes of new saddles.", "zero_point_terms": "They are harmonic, from the vibrations of 8 atoms at and around the reacting bonds, with all the others held.", "warnings": "The optimiser's points go through the program's interface for dynamics, which can warn of a trajectory's energy whenever the search jumps to an unrelated structure. A real change of electronic state at a given structure shows against its single point, and is then listed as a doubt."}, "known_errors": ["This sort of step hasn't been checked against measurements. In a related check of 14 measured bonds of H, O, Cl and I atoms to metals, r²SCAN+rVV10 overbound by a mean 12% (28% in the four with a halogen), where RPBE erred by 5%.", "In 25 such steps whose site and path were searched again, from other seeds and harder, the barrier moved by a mean 0.09 eV (16%). It fell by 0.1 to 0.2 eV in four, and rose by 0.1 to 0.5 eV in six. ", "Energies are electronic ones, extrapolated to no smearing, with no zero-point, thermal or entropy terms and no spin–orbit coupling. They hold for this slab and coverage, and the slab's size wasn't varied for this case.", "The adatom stands for one that a step edge, an ion or earlier etching has supplied, and the cost of making it isn't included. Real metals often etch through a thicker reacted layer, or as dimers and trimers, which weren't calculated."], "doubts": ["The leaving molecule has an open shell, for which semilocal DFT without spin–orbit coupling is less sure. That bears only on the energies to the gas.", "Some of these results are doubtful; see the notes after them."], "reacting_bonds": {"mechanism_searched": "The adatom binds one more F, which may also stay bound to the terrace. The path ends at the adsorbed RuO₂F, if that has a minimum, and the desorption is then given only as an energy.", "bonds_to_form": ["Ru65–F68"], "bonds_free_to_break_or_stay": ["Ru56–F68", "Ru53–F68", "Ru52–F68"]}, "outcome": "One saddle was found on the path. The step's largest rise is from the path's end to the products apart. The barrier counts from before a move of 5.4 Å to the path's start, whose own saddle wasn't located. At the path's end the new ligand is clear of the terrace.", "values": [{"quantity": "barrier", "definition": "The energy of the saddle less that of the surface before the step. The path itself starts 0.20 eV above the latter, and no saddle between those two was converged.", "eV": {"r²SCAN+rVV10": 0.57, "rev-vdW-DF2": 0.53, "RPBE": 0.45}, "agreement": "The slab's 2 methods with dispersion span 0.04 eV, or 7% of r²SCAN+rVV10's value.", "zero_point_term_to_add_eV": {"r²SCAN+rVV10": 0.0}}, {"quantity": "reverse barrier", "definition": "The energy of the saddle less that of the path's end.", "eV": {"r²SCAN+rVV10": 0.67, "rev-vdW-DF2": 0.72, "RPBE": 0.85}, "agreement": "The slab's 2 methods with dispersion span 0.05 eV, or 7% of r²SCAN+rVV10's value.", "zero_point_term_to_add_eV": {"r²SCAN+rVV10": -0.01}}, {"quantity": "largest rise", "definition": "Each method's own largest rise from one state to a later one, between the reactants and the products, among the states that it calculated. In r²SCAN+rVV10 it's from the path's end to the products apart.", "eV": {"r²SCAN+rVV10": 5.08, "rev-vdW-DF2": 4.65, "RPBE": 3.18}, "agreement": "The slab's 2 methods with dispersion span 0.43 eV, or 8% of r²SCAN+rVV10's value.", "zero_point_term_to_add_eV": {"r²SCAN+rVV10": -0.04}}, {"quantity": "reaction energy", "definition": "The energy of the products apart less that of the surface before the step. It's negative where the step releases energy. The surface after was relaxed from this path's end, and may not be in its lowest form.", "eV": {"r²SCAN+rVV10": 4.99, "rev-vdW-DF2": 4.45, "RPBE": 2.79}, "agreement": "The slab's 2 methods with dispersion agree on the sign, and span 0.54 eV, or 11% of r²SCAN+rVV10's value. RPBE, without dispersion, has the same sign as r²SCAN+rVV10.", "zero_point_term_to_add_eV": {"r²SCAN+rVV10": -0.02}}, {"quantity": "reaction energy before anything leaves", "definition": "The energy of the path's end less that of the surface before the step. The path's end may not be the adsorbed product's lowest form.", "eV": {"r²SCAN+rVV10": -0.1, "rev-vdW-DF2": -0.2, "RPBE": -0.4}, "agreement": "The slab's 2 methods with dispersion agree on the sign, and span 0.10 eV. RPBE, without dispersion, has the same sign as r²SCAN+rVV10.", "zero_point_term_to_add_eV": {"r²SCAN+rVV10": 0.01}}, {"quantity": "desorption energy of what leaves", "definition": "The energy of the products apart less that of the path's end. It includes the surface's relaxation afterwards, and no barrier to it was searched for. The path's end may not be the adsorbed product's lowest form.", "eV": {"r²SCAN+rVV10": 5.08, "rev-vdW-DF2": 4.65, "RPBE": 3.18}, "agreement": "The slab's 2 methods with dispersion agree on the sign, and span 0.43 eV, or 8% of r²SCAN+rVV10's value. RPBE, without dispersion, has the same sign as r²SCAN+rVV10.", "zero_point_term_to_add_eV": {"r²SCAN+rVV10": -0.04}}], "rate_constants": {"about": "log₁₀ of rates in s⁻¹ over one saddle at one site, by harmonic transition-state theory. Each takes its method's energies, and r²SCAN+rVV10's quantum vibrations of the atoms that the zero-point terms cover, with those under 50 cm⁻¹ raised to that. The spread is that of the methods with dispersion. It isn't the whole error, since tunnelling, other paths, anharmonic motion and the other atoms' entropy are left out. None is given where a barrier is too low for the theory, or from a molecule that the method binds by under 3kT. They haven't been checked against measurements, and aren't rates of growth or etching.", "tables": [{"of": "From the surface before the step over the saddle. The products lie above this saddle, so the whole step can be far slower.", "rates": [{"celsius": 25, "log10_per_second": {"r²SCAN+rVV10": 3.0, "rev-vdW-DF2": 3.7, "RPBE": 5.0}, "spread_in_decades": 0.7}, {"celsius": 250, "log10_per_second": {"r²SCAN+rVV10": 7.2, "rev-vdW-DF2": 7.6, "RPBE": 8.3}, "spread_in_decades": 0.4}, {"celsius": 600, "log10_per_second": {"r²SCAN+rVV10": 9.4, "rev-vdW-DF2": 9.6, "RPBE": 10.1}, "spread_in_decades": 0.2}]}, {"of": "Backwards from the path's end over the saddle.", "rates": [{"celsius": 25, "log10_per_second": {"r²SCAN+rVV10": 1.4, "rev-vdW-DF2": 0.4, "RPBE": -1.7}, "spread_in_decades": 1.0}, {"celsius": 250, "log10_per_second": {"r²SCAN+rVV10": 6.2, "rev-vdW-DF2": 5.6, "RPBE": 4.4}, "spread_in_decades": 0.6}, {"celsius": 600, "log10_per_second": {"r²SCAN+rVV10": 8.7, "rev-vdW-DF2": 8.4, "RPBE": 7.7}, "spread_in_decades": 0.3}]}]}, "notes": ["A separate search found no form of the adsorbed product that lies more than 0.05 eV below the path's end in r²SCAN+rVV10.", "In rev-vdW-DF2 the atoms' moments differ much from r²SCAN+rVV10's in the surface before the step and the saddle.", "In RPBE the atoms' moments differ much from r²SCAN+rVV10's in the surface before the step and the saddle."], "states": {"about": "All of these are r²SCAN+rVV10's, unless a key names another method. An atom's number is its place in the cell, and a bonded neighbour is any atom within about 1.3 times the sum of the covalent radii, which at a saddle can be a mere contact. Energies count from the surface before the step, with any arriving gas far away. An imaginary wavenumber is from DFT's curvature along a direction that the optimiser's model gave, so its size is a lower limit. Atoms' moments are Hirshfeld's. Where a molecule has no bound empty level, its LUMO is a state of its box. A d band's centre is taken from 10 eV below the Fermi level to 5 eV above. The dipole is the whole cell's, and is positive where its positive end is on top.", "in_order": [{"state": "the surface before the step", "is": "a minimum", "energy_eV": 0.0, "lengths_Å": {"Ru65–F68": 6.05, "Ru56–F68": 4.44, "Ru53–F68": 4.44, "Ru52–F68": 2.24}, "bonded_neighbours_Å": {"Ru52": "F68 2.24, 9 Ru at 2.57 to 2.74", "Ru53": "9 Ru at 2.56 to 2.73", "Ru56": "9 Ru at 2.54 to 2.75", "Ru65": "O66 2.01, O67 2.01, Ru55 2.28, Ru50 2.48, Ru54 2.49", "F68": "Ru63 2.24, Ru52 2.24, Ru64 2.26"}, "bader_charges_e": {"Ru52": 0.13, "Ru53": -0.04, "Ru56": -0.04, "Ru65": 0.59, "F68": -0.67}, "moments_muB": {"cell": 0.68, "Ru52": -0.02, "Ru53": -0.01, "Ru56": -0.02, "Ru65": 0.63, "F68": 0.0}, "work_function_eV": 5.03, "d_band_centres_from_the_fermi_level_eV": {"Ru52": -1.7, "Ru53": -1.71, "Ru56": -1.72, "Ru65": -1.74}, "dipole_e_Å": 0.08}, {"state": "the path's start", "is": "a minimum", "energy_eV": 0.2, "lengths_Å": {"Ru65–F68": 3.56, "Ru56–F68": 2.16, "Ru53–F68": 3.98, "Ru52–F68": 4.4}, "other_bonds_since_the_reactants": "Ru60–F68 formed, and Ru63–F68 and Ru64–F68 parted"}, {"state": "the saddle", "is": "a saddle", "energy_eV": 0.57, "lengths_Å": {"Ru65–F68": 2.0, "Ru56–F68": 3.33, "Ru53–F68": 5.48, "Ru52–F68": 5.02}, "angles_deg": {"Ru56–F68–Ru65": 104, "Ru53–F68–Ru65": 123, "Ru52–F68–Ru65": 99}, "imaginary_wavenumber_per_cm": 163, "bonded_neighbours_Å": {"Ru52": "9 Ru at 2.56 to 2.73", "Ru53": "9 Ru at 2.57 to 2.71", "Ru56": "9 Ru at 2.54 to 2.74", "Ru65": "F68 2.00, O66 2.02, O67 2.02, Ru55 2.34, Ru50 2.46, Ru54 2.46", "F68": "Ru65 2.00"}, "bader_charges_e": {"Ru52": -0.05, "Ru53": -0.04, "Ru56": -0.01, "Ru65": 0.9, "F68": -0.66}, "moments_muB": {"cell": 0.72, "Ru52": -0.03, "Ru53": -0.02, "Ru56": -0.03, "Ru65": 0.66, "F68": 0.04}, "work_function_eV": 5.42, "dipole_e_Å": -0.14, "other_bonds_since_the_reactants": "Ru63–F68 and Ru64–F68 parted"}, {"state": "the path's end", "is": "a minimum", "energy_eV": -0.1, "lengths_Å": {"Ru65–F68": 1.87, "Ru56–F68": 4.97, "Ru53–F68": 5.99, "Ru52–F68": 6.23}, "bonded_neighbours_Å": {"Ru52": "9 Ru at 2.56 to 2.72", "Ru53": "9 Ru at 2.57 to 2.71", "Ru56": "9 Ru at 2.56 to 2.73", "Ru65": "F68 1.87, O67 2.05, O66 2.05, Ru55 2.28, Ru50 2.51, Ru54 2.51", "F68": "Ru65 1.87"}, "bader_charges_e": {"Ru52": -0.05, "Ru53": -0.04, "Ru56": -0.04, "Ru65": 0.97, "F68": -0.58}, "work_function_eV": 5.93, "dipole_e_Å": -0.43, "other_bonds_since_the_reactants": "Ru63–F68 and Ru64–F68 parted"}, {"state": "the surface after the step", "is": "a minimum", "bonded_neighbours_Å": {"Ru52": "9 Ru at 2.57 to 2.70", "Ru53": "9 Ru at 2.57 to 2.70", "Ru56": "9 Ru at 2.57 to 2.70"}, "bader_charges_e": {"Ru52": -0.06, "Ru53": -0.06, "Ru56": -0.06}, "work_function_eV": 5.15, "dipole_e_Å": 0.02}, {"state": "the leaving gas", "is": "a molecule of RuO₂F", "lengths_Å": {"Ru65–F68": 1.85}, "bonded_neighbours_Å": {"Ru65": "O67 1.66, O66 1.66, F68 1.85", "F68": "Ru65 1.85"}, "bader_charges_e": {"Ru65": 1.81, "F68": -0.56}, "moments_muB": {"molecule": 1.0, "Ru65": 0.74, "F68": 0.12}, "homo_lumo_gap_eV": {"r²SCAN+rVV10": 1.49}}]}, "structures": {"about": "Positions in Å of the reacting groups and the atoms that hold them, with the vacuum along +z. The minima and saddles are r²SCAN+rVV10's. The slab is periodic in its plane, so two bonded atoms may be printed a cell apart.", "the path's start": "Ru50 -0.10 3.05 12.44; Ru51 -1.35 5.40 12.39; Ru52 -2.70 7.77 12.30; Ru53 4.02 0.80 12.30; Ru54 2.79 3.05 12.45; Ru55 1.35 5.58 12.23; Ru56 0.03 7.81 12.32; Ru59 4.05 5.40 12.39; Ru60 2.65 7.82 12.31; Ru65 1.34 4.24 14.08; O66 -0.66 4.24 13.98; O67 3.34 4.25 13.98; F68 1.34 7.80 14.04", "the saddle": "Ru50 -0.08 3.04 12.43; Ru51 -1.34 5.42 12.39; Ru52 -2.68 7.77 12.30; Ru53 4.03 0.80 12.30; Ru54 2.77 3.04 12.43; Ru55 1.35 5.69 12.29; Ru56 -0.03 7.82 12.30; Ru59 4.03 5.42 12.39; Ru60 2.72 7.82 12.30; Ru65 1.34 4.18 14.08; O66 -0.67 4.22 13.94; O67 3.36 4.23 13.94; F68 1.34 6.07 14.77", "the path's end": "Ru50 -0.06 3.07 12.41; Ru51 -1.34 5.44 12.39; Ru52 -2.69 7.77 12.30; Ru53 4.03 0.78 12.30; Ru54 2.75 3.07 12.41; Ru55 1.34 5.62 12.29; Ru56 -0.01 7.83 12.30; Ru59 4.03 5.44 12.39; Ru60 2.70 7.82 12.30; Ru65 1.34 4.26 14.12; O66 -0.69 4.23 13.92; O67 3.38 4.23 13.92; F68 1.34 4.71 15.94"}, "notes_on_the_results": {"doubts": ["The single point of the surface before the step has a force of 0.25 eV/Å, where the run that made its structure had 0.01. That run had no spin, and the single point has moments.", "The single point of the path's start has a force of 0.24 eV/Å, where the run that made its structure had 0.02. That run had no spin, and the single point has moments.", "The single point of the saddle has a force of 0.23 eV/Å, where the run that made its structure had 0.01. That run had no spin, and the single point has moments."]}, "run_times": ["search for an adatom's site with the learned potential PET-MAD and D3(BJ), 2 runs (68 atoms): 501 to 703 s each on 16 vCPUs (AMD EPYC, Intel Xeon).", "r²SCAN+rVV10 relaxation, with the learned potential PET-MAD choosing the steps, 10 runs (64 to 68 atoms): 151 to 1,381 s each on 16 vCPUs (AMD EPYC, AMD EPYC 9755, Intel Xeon, Intel Xeon 6975P-C).", "r²SCAN+rVV10 single point, with a search for lower electronic states, 12 runs (64 to 68 atoms): 684 to 1,975 s each on 16 vCPUs (AMD EPYC, AMD EPYC 9755, Intel Xeon, Intel Xeon 6975P-C).", "r²SCAN+rVV10 relaxations of a molecule in the DFT code, from several shapes and spins (4 atoms): 1,030 s on 8 vCPUs (AMD EPYC).", "search for the step's paths with the learned potential PET-MAD and D3(BJ) (68 atoms): 1,426 s on 16 vCPUs (AMD EPYC).", "starts for a second search with the learned potential PET-MAD and D3(BJ) (68 atoms): 592 s on 8 vCPUs (AMD EPYC).", "searches for saddles and their ends with a learned potential, and not DFT, 8 runs (68 atoms): 24 to 114 s each on one shared H100.", "r²SCAN+rVV10 search for saddles and their ends in the DFT code, with the learned potential PET-MAD choosing the steps (68 atoms): 2,932 s on 16 vCPUs (AMD EPYC).", "r²SCAN+rVV10 relaxation of a molecule in the DFT code, with the learned potential PET-MAD choosing the steps, 2 runs (4 atoms): 86 to 89 s each on 8 vCPUs (Intel Xeon).", "r²SCAN+rVV10 single point of a molecule in the DFT code, with a search for lower electronic states, 2 runs (4 atoms): 32 to 33 s each on 8 vCPUs (AMD EPYC).", "rev-vdW-DF2 single point of a molecule in the DFT code, with a search for lower electronic states (4 atoms): 24 s on 8 vCPUs (AMD EPYC).", "RPBE single point of a molecule in the DFT code, with a search for lower electronic states (4 atoms): 14 s on 8 vCPUs (AMD EPYC).", "rev-vdW-DF2 single point, with a search for lower electronic states, 2 runs (68 atoms): 543 to 1,035 s each on 16 vCPUs (AMD EPYC 9755).", "RPBE single point, with a search for lower electronic states, 2 runs (68 atoms): 545 to 572 s each on 16 vCPUs (AMD EPYC 9755).", "rev-vdW-DF2 single points on 3 structures in the DFT code, with a search for lower electronic states (68 atoms): 775 s on 16 vCPUs (AMD EPYC).", "RPBE single points on 3 structures in the DFT code, with a search for lower electronic states (68 atoms): 753 s on 16 vCPUs (AMD EPYC).", "r²SCAN+rVV10 force constants by finite differences in the DFT code, 4 runs (64 to 68 atoms): 484 to 2,917 s each on 16 vCPUs (AMD EPYC, AMD EPYC 9755).", "r²SCAN+rVV10 force constants by finite differences in the DFT code (4 atoms): 278 s on 8 vCPUs (Intel Xeon).", "search for paths from an adatom's other sides with the learned potential PET-MAD and D3(BJ) (68 atoms): 773 s on 16 vCPUs (AMD EPYC).", "relaxations with a learned potential, and not DFT (68 atoms): 1 s on one shared H100.", "r²SCAN+rVV10 rough relaxation of a proposed saddle across its mode in the DFT code, with the learned potential PET-MAD choosing the steps, 10 runs (68 atoms): 151 to 584 s each on 16 vCPUs (AMD EPYC 9755, Intel Xeon 6975P-C).", "r²SCAN+rVV10 rough relaxation of a proposed minimum in the DFT code, with the learned potential PET-MAD choosing the steps, 6 runs (68 atoms): 130 to 212 s each on 16 vCPUs (AMD EPYC 9755, Intel Xeon 6975P-C)."]}